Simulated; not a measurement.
{"formula": "NiIr3", "space_group": "P4/mmm", "property": "relaxed structure and formation energy", "method": {"name": "r²SCAN", "program": "dft", "known_error": "On magnetic metals in our tests, it missed measured formation enthalpies by 0.08 eV per atom and volumes by 2% on average. Its competing phases and elements may have used any of our builds. Put on one zero, their energies agreed within 0.13 meV per atom in nine of ten, but about one magnetic run in fifty ended in another state."}, "notes": ["A learned potential took the relaxation's first steps, and DFT finished it. No distortion of lower symmetry was looked for, except any that an order of spins or orbitals brings, so the crystal may be unstable against one.", "The values with spin–orbit coupling rest on a further run, with no atom moved and the spins started along c. All the others leave it out.", "The hull is built from a list of measured and predicted phases of these elements, in the same method. Most of those were relaxed by a learned potential and then loosely by DFT, which in a few left the potential's cell as it was.", "In our tests the cohesive energies of 22 transition metals missed by 0.4 eV per atom on average, and a compound carries its elements' errors in proportion.", "The states at the Fermi level are averaged over about 0.1 eV.", "A label such as Ir1 counts that element's sites, in the structure's order.", "The formation energy is relative to ferromagnetic fcc Ni and fcc Ir."], "caution": "Some of these results are doubtful; see the notes after them.", "structure": {"cell": {"a": 2.705, "c": 7.282}, "sites": [["Ni", "1a", 0, 0, 0], ["Ir", "1b", 0, 0, 0.5], ["Ir", "2h", 0.5, 0.5, 0.2383]], "relaxed_in": "r²SCAN", "before_relaxation": {"source": "a calculated one from the Alexandria database", "space_group": "P4/mmm", "cell": {"a": 2.725, "c": 7.379}, "sites": [["Ni", "1a", 0, 0, 0], ["Ir", "1b", 0, 0, 0.5], ["Ir", "2h", 0.5, 0.5, 0.2404]]}}, "values": {"formation_energy_eV_per_atom": 0.022, "energy_above_hull_meV_per_atom": 33, "cohesive_energy_eV_per_atom": 6.48, "band_gap_eV": 0.0, "states_at_fermi_level_per_eV_per_atom": 0.95, "unenhanced_sommerfeld_coefficient_mJ_per_K2_per_mol_of_atoms": 2.24, "density_g_per_cm3": 19.8, "volume_Å3_per_atom": 13.32, "magnetic_order": "ferromagnetic", "kind_of_order_is_decided_in_this_method": false, "net_moment_μB_per_formula_unit": 0.38, "formation_energy_with_spin_orbit_eV_per_atom": 0.015, "band_gap_with_spin_orbit_eV": 0.0, "states_at_fermi_level_with_spin_orbit_per_eV_per_atom": 0.98, "dimensions_of_bonding": 3, "is_polar": false, "nearest_neighbours_Å": {"Ni–Ir": 2.58, "Ir–Ir": 2.7}, "neighbours": {"Ni": "8 Ir at 2.58 Å and 4 Ni at 2.70 Å [cuboctahedron]", "Ir1": "12 Ir at 2.70 Å [cuboctahedron]", "Ir2": "4 Ni at 2.58 Å and 8 Ir at 2.70 Å [cuboctahedron]"}, "lowest_mixture_of_other_formulas": [{"formula": "NiIr", "space_group": "I4_1/amd", "share_of_atoms": 0.5, "formation_energy_eV_per_atom": -0.021, "structure_is_from": "Alexandria"}, {"formula": "Ir", "share_of_atoms": 0.5}], "energy_above_that_mixture_meV_per_atom": 33}, "notes_on_the_results": {"notes": ["Another structure of this formula, one from the Materials Project in space group I4/mmm, lies 14 meV per atom below the crystal. That structure has a formation energy of 0.008 eV per atom and 13.4 Å³ per atom, and is listed with 4 atoms in its primitive cell. On its own mesh of k-points, that structure's gap is zero in r²SCAN.", "The magnetic order is undecided, since the lowest states are too close to rank with confidence. DFT often gives a metal weak moments that the real one lacks, so this one's may not be real."]}, "run_times": {"relaxation_and_ground_state": ["The learned potential PET-OMat, first guess at the structure, which DFT may not use (4 atoms): 8 s on 4 vCPUs (AMD EPYC).", "r²SCAN single point, 14 runs: from 6 s (4 atoms, 196 k-points, spin-polarised) to 19 s (8 atoms, 400 k-points, spin-polarised, light settings) on 4 vCPUs (AMD EPYC), summing to 2.6 min.", "r²SCAN single point, 2 runs (8 atoms, 1,944 k-points, spin-polarised): 24 s each on 16 vCPUs (AMD EPYC).", "r²SCAN relaxation, 2 runs (4 atoms, 726 k-points, spin-polarised): 18 s (6 steps) and 23 s (7 steps) on 4 vCPUs (AMD EPYC).", "r²SCAN relaxation, 4 runs (4 atoms, 3,888 k-points): from 11 s (spin-polarised, 2 steps) to 20 s (spin-polarised, 6 steps) on 16 vCPUs (AMD EPYC), summing to 57 s.", "r²SCAN single point (8 atoms, 324 k-points, spin-polarised, light settings): 24 s on 4 vCPUs (AMD EPYC).", "r²SCAN single point with band energies (4 atoms, 3,888 k-points, bands at 355 k-points, spin-polarised): 15 s on 16 vCPUs (AMD EPYC).", "r²SCAN single point with density of states (4 atoms, 3,200 k-points, spin-polarised): 18 s on 16 vCPUs (AMD EPYC).", "r²SCAN+SOC single point with density of states (4 atoms, 3,200 k-points): 29 s on 16 vCPUs (AMD EPYC).", "Together these used 60 vCPU-minutes."]}}